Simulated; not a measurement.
{"formula": "Sc3Ni2Si3", "space_group": "Cmcm", "property": "Bader charges", "method": {"name": "r²SCAN, with Bader's analysis of the density", "program": "our DFT code", "known_error": "In our tests on over 100 crystals, our DFT code's and VASP's mean charges of an element differed by 0.01 e in the median, and by about 0.3 e at most, in perchlorates, where our DFT code's match a calculation with all the electrons."}, "notes": ["Sites are numbered by element in the order of the structure's list, and are given only where an element's atoms differ by 0.05 e or more.", "A Bader charge is not an oxidation state: in a salt it's usually smaller, and in an alloy it also counts how the atoms share the space.", "Our own script averages the atoms' charges, and gives any maximum of the density on a bond between two like atoms of a non-metal or metalloid to those atoms.", "Electrons between the atoms, as in an electride, count as an atom's unless the density has a maximum there."], "values": {"mean_charges_e": {"Sc": 1.56, "Ni": -0.95, "Si": -0.93}, "charges_of_unlike_sites_e": {"Si1": -1.49, "Si2": -0.65}, "mean_basin_volumes_Å3": {"Sc": 11.0, "Ni": 16.1, "Si": 19.9}}, "structure": {"cell": {"a": 3.967, "b": 9.63, "c": 13.076}, "sites": [["Sc", "4c", 0, 0.1379, 0.25], ["Sc", "8f", 0, 0.4159, 0.111], ["Ni", "8f", 0, 0.2926, 0.5963], ["Si", "4c", 0, 0.8387, 0.25], ["Si", "8f", 0, 0.1175, 0.0389]], "relaxed_in": "r²SCAN", "starting_structure": "a measured one from the Crystallography Open Database"}, "ground_state": {"method": "r²SCAN", "program": "our DFT code", "energy_above_hull_meV_per_atom": 0, "magnetic_order": "none"}, "run_times": {"this_property": ["Our DFT code, r²SCAN single point with Bader charges (16 atoms, 450 k-points): 26 s on 16 vCPUs (Intel Xeon)."]}}